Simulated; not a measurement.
{"formula": "Rb2Nb3O5Cl7", "space_group": "C2/c", "property": "spin–orbit splittings at the band edges", "method": {"name": "r²SCAN with spin–orbit coupling", "program": "dft", "known_error": "In our tests on 11 semiconductors with no atom heavier than tellurium, r²SCAN's split-off energies were typically 5% under the measured ones (in Carrier and Wei, arXiv:cond-mat/0403409), while its gaps are usually too narrow, and its spin splittings have had only one test against measurement (Sakano et al., arXiv:1205.3005)."}, "notes": ["The bands, and so the gap, were made self-consistent with spin–orbit coupling, with no atom moved.", "The crystal has an inversion, which with time reversal keeps every level twofold, so no band's spins are split.", "The remaining notes are on the crystal's structure and ground state.", "The gap in r²SCAN is typically 20 to 30% too narrow, by our tests."], "structure": {"cell": {"a": 17.06, "b": 8.87, "c": 11.129, "beta": 110.92}, "sites": [["Rb", "8f", 0.2005, 0.0429, 0.356], ["Nb", "4e", 0, 0.465, 0.25], ["Nb", "8f", 0.0025, 0.2122, 0.9749], ["O", "4a", 0, 0, 0], ["O", "8f", 0.0012, 0.2873, 0.1229], ["O", "8f", 0.0009, 0.3976, 0.875], ["Cl", "4e", 0, 0.909, 0.25], ["Cl", "8f", 0.1499, 0.21, 0.6219], ["Cl", "8f", 0.1497, 0.4336, 0.3315], ["Cl", "8f", 0.1536, 0.2112, 0.0442]], "relaxed_in": "r²SCAN", "starting_structure": "a calculated one from the Materials Project"}, "values": {"r²SCAN_gap_without_the_coupling_eV": 2.84, "r²SCAN_gap_with_the_coupling_eV": 2.82, "valence_top_at": "Γ", "conduction_bottom_at": "Γ", "valence_spin_splitting_meV": 0, "valence_spin_splitting_coefficient_α_eV_Å": 0, "conduction_spin_splitting_meV": 0, "conduction_spin_splitting_coefficient_α_eV_Å": 0}, "ground_state": {"method": "r²SCAN", "program": "dft", "energy_above_hull_meV_per_atom": 0, "magnetic_order": "none"}, "notes_on_the_results": {"notes": ["Without the coupling, neither edge is a threefold level that lies clear of the other bands, so no split-off energy is given."]}, "run_times": {"this_property": ["r²SCAN+SOC single point with band energies (34 atoms, 15 k-points, with a search for the band edges over many further k-points): 43 s on 16 vCPUs (AMD EPYC)."]}}